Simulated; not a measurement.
{"formula": "TmB2C2", "space_group": "P4/mbm", "property": "optical response and colour of a metal", "method": {"name": "r²SCAN", "program": "our DFT code", "known_error": "In our tests on 21 metals, its reflectance near 633 nm missed the measured one by 4 percentage points in the median, but by 19 to 28 in copper, TiN and AuAl₂, and in an earlier test by 38 in VN."}, "notes": ["The spectrum is that of independent particles, without local fields or spin–orbit coupling. The free electrons' damping isn't calculated, but taken as 0.1 eV. The transitions between bands are smeared by 0.1 eV, and their lifetimes, which would smooth peaks and dips, are left out.", "A reflectance is a flat surface's at normal incidence, and the colour is that of its mirror reflection in daylight. They and ε are means over polarisations. The film is free-standing and has that mean ε, and the sunlight is AM1.5G. The sphere is far smaller than the wavelength, and a value for a range is a mean over photon energy. The dip is the lowest clear local minimum from 390 to 750 nm, and its place is only rough.", "The 4f electrons of Tm are held in the core, so every transition from or to them is missing.", "The lowest plasmon is taken as the first energy at which ε₁ rises through zero with an ε₂ under 2, or under 5 if that zero is sharp. The strongest peak of energy loss can lie far higher.", "The remaining notes are on the crystal's structure and ground state.", "Tm is calculated as trivalent, with its 4f electrons held in the core, so their moment and levels are left out. Its PAW file is pslibrary's, regenerated with an added f projector that was set by agreement with VASP."], "values": {"unscreened_plasma_energy_of_free_electrons_eV": 5.35, "polarisation_of_plasmon_and_onset": "none, as they are those of the mean ε", "lowest_plasmon_eV": 1.72, "interband_onset_eV": null, "width_of_clear_window_above_plasmon_eV": 0.0, "reflectance_percent": {"450 nm": 21, "550 nm": 27, "633 nm": 47, "650 nm": 47}, "permittivity_at_633_nm": {"ε1": 0.99, "ε2": 6.3}, "dip_in_reflectance": {"wavelength_nm": 440, "reflectance_percent": 21}, "interband_ε2": {"0.5 eV": 20, "0.75 eV": 16, "1 eV": 4.9, "1.25 eV": 2.4, "1.5 eV": 1.4, "2 eV": 5.9, "3 eV": 4.3, "5 eV": 4.7}, "colour_CIELAB": {"L*": 63, "a*": 16, "b*": 15, "C*": 22}, "sunlight_absorbed_by_an_opaque_piece_percent": 46, "daylight_through_a_10_nm_film_percent": 64, "width_of_hyperbolic_range_eV": 0.17, "absorption_of_a_small_sphere_in_water_um2_per_um3": {"400 to 700 nm": 26, "700 to 1350 nm": 15}, "mean_interband_ε2_from_800_to_2500_nm": 8.4}, "structure": {"cell": {"a": 5.309, "c": 3.472}, "sites": [["Tm", "2a", 0, 0, 0], ["B", "4h", 0.1359, 0.6359, 0.5], ["C", "4h", 0.3373, 0.8373, 0.5]], "relaxed_in": "r²SCAN", "starting_structure": "a measured one from the Crystallography Open Database"}, "ground_state": {"method": "r²SCAN", "program": "our DFT code", "energy_above_hull_meV_per_atom": 0, "magnetic_order_without_4f_moments": "none"}, "notes_on_the_results": {"notes": ["With the transitions between bands, the lowest plasmon lies at 1.72 eV, where the mean ε₁ rises through zero and ε₂, with the free electrons' part, is 2.7. With such a loss a zero counts only if its width is under a fifth of its energy, and this one's width is 0.24 eV, which depends on the assumed damping. By axis, the lowest plasmons are: 1.57 eV across c and none under 8 eV (a zero at 2.53 eV is too damped) along c.", "Up to 8 eV, the mean ε₂ of the transitions between bands has local peaks of 22 at 0.6 eV, 5.9 at 2.0 eV and 6.5 at 4.4 eV. It is already over 1 at 0.3 eV, the lowest energy that is looked at, so no onset is given. It is over 1 at the plasmon, so no clear window, in which it would stay under 1, opens there.", "At 633 nm, by axis, ε is 3.6 + 8.5i across c and −4.2 + 1.9i along c. Depending on the polarisation, it reflects 34% across c and 73% along c, a contrast of 39 points.", "Between 0.5 and 5 eV, a small sphere of it in water absorbs with its most prominent peak at 1.44 eV, where its cross-section for each volume is 58 μm² per μm³ and ε is −3.4 + 1.8i for the polarisation that absorbs most. The sphere's plasmon needs ε₁ near −3.5 and a small ε₂.", "From 1.64 eV to 1.81 eV the crystal is hyperbolic: ε₁ is negative for one polarisation and positive for another, and in both larger in size than ε₂. The loss matters least at 1.72 eV, where ε is 4.1 + 2.8i across c and −8.4 + 2.2i along c. Its lower end is set by the positive ε₁, and just beyond it ε is 1.6 + 1.7i across c. Its upper end is set by the positive ε₁, and just beyond it ε is 5.5 + 5.5i across c."]}, "run_times": {"this_property": ["Our DFT code, r²SCAN single point with independent-particle optics (10 atoms, 576 k-points, 44 empty bands): 11 min on 4 vCPUs (AMD EPYC)."]}}